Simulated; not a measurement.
{"what": "Modifying a surface, as before an etch: O replaced by 2 Br, on bare tetragonal SrTiO₃(001), SrO-ended", "coverage": "3 exchanges in the cell, which is 2.5 per nm², or 3/4 for each (1×1) cell of the unreconstructed face (a tetragonal cell, with twice the cubic one's area)", "series": "The coverage changes, through 1, 3 and 6 in the cell.", "method": "Plane-wave PAW DFT in our DFT code, with a smooth cutoff centred on 570 eV, a Γ-centred 2×2 mesh, a dipole correction, and Gaussian smearing of 0.02 eV, extrapolated to zero. Slabs and gases were relaxed in r²SCAN+rVV10. RPBE, rev-vdW-DF2 and HSE06 are single points on the r²SCAN+rVV10 structures and lattice, and of those only rev-vdW-DF2 has dispersion. The cell keeps the untreated lattice, so a modified layer can be strained. Energies have no zero-point, thermal or spin–orbit terms, and none is a barrier. Each slab's energy had a search for lower electronic states, spin-polarised ones included (a lighter one in HSE06). Each gas is the lowest of a few shapes, in each functional's own lowest spin, which needn't be the measured ground state.", "starting_surface": "Sr₂₄Ti₁₆O₅₆, over 121.1 Å². The slab was cut from the bulk crystal, with 5 planes, of which the lowest 2 are held. Its back is bare and relaxed. This slab is the plain cut of the crystal's low-temperature form, and leaves out any reconstruction of the real face.", "search": "Basin hopping with short anneals, on the learned potentials PET-MAD-XS and PET-MAD-S (1.6), which have no spin, tried 6,044 structures, with the added atoms on the surface, in its bonds and beneath it. From the lowest, 400 more were tried on another learned potential. The lowest structures at a lower coverage (repeated at other sites) and with other added elements were also tried here, first on a learned potential. The surface's own atoms could move, but none was added or lost beyond the exchange, which fixes only the net composition. A structure didn't count if a molecule had come off, if two like added atoms had bonded, if one lay among the held atoms, or if it stood over 6 Å above the starting top. DFT calculated 20 of them and relaxed 18, with PET-MAD-S choosing the optimiser's steps. The lowest in this cell needn't be the real surface's form, nor one that it can reach.", "known_errors": "This surface's values haven't been checked against measurements. On elemental metals, r²SCAN+rVV10 overbound 14 measured adatoms by a mean 12% of their bonds (0.41 eV), and RPBE erred by 5%. Against nine measured enthalpies of reactions among main-group gases, the bare electronic energies were off by a mean 2% (0.16 eV) in r²SCAN+rVV10, 8% in RPBE, 5% in rev-vdW-DF2 and 2% in HSE06. Against four of tungsten's fluorides, which also lack spin–orbit coupling, r²SCAN+rVV10 overbound by a mean 7% (0.9 eV). Removal energies haven't been checked against measurements, and aren't etch rates. They can jump by several eV between coverages, with how well the hole heals. Of about 1,600 whose remaining atoms another calculation also reached, a fifth were over 10% lower with the rest in its lowest known form. RPBE's removal energies can be far below the others'. In one test each on Si, TiN and HfO₂, relaxing the slabs in RPBE at its own volume raised them by 1, 5 and 19% (up to 0.65 eV), which closed under a fifth of that difference. A second search, twice as hard and from another seed, ended over 0.05 eV a cell above or below the first in 3 of 78 plain overlayers, and in 33 of 76 rebuilt layers. Those 33 differed by a median 3% of the mean reaction energy (0.04 eV), and four by over 10%. On the same structures and one k-point, VASP differed from our DFT code by a mean 0.7% in both 173 reaction energies (0.01 eV) and 100 removal energies (0.03 eV). Lower structures can still have been missed. A rebuilt layer's shift of levels depends on the structure that its search ended in, which all the methods share. In 76 such layers a second search moved it by a mean 22% (0.24 eV) in r²SCAN+rVV10, and by up to 2 eV, with a change of sign. It moved 78 plain overlayers' shifts by a mean 4%, and seven of those by 0.05 to 0.5 eV.", "lowest_structure_in_r²SCAN+rVV10": "Back bonds broken in the cell, besides those of the atoms that were exchanged: 8. Added atoms that lie beneath a neighbour: 1. Atoms other than H, N, O, S and halogens that lie over 1.2 Å from the starting places that they best match: 1 Sr (up to 2.8 Å; 1 lifted by over 1.5 Å, and at most 2.3).", "reaction_energies_eV (negative is downhill)": [{"reaction": "O(surface) + 2 HBr(g) → 2 Br(surface) + H₂O(g)", "mean_from_the_starting_surface": {"r²SCAN+rVV10": -3.26, "RPBE": -2.87, "rev-vdW-DF2": -2.98, "HSE06": -3.17}, "methods_on_its_sign": "they agree", "mean_from_1_to_3_in_the_cell": {"r²SCAN+rVV10": -2.94, "RPBE": -2.52, "rev-vdW-DF2": -2.67, "HSE06": -2.84}}, {"reaction": "O(surface) + Br₂(g) → 2 Br(surface) + 1/2 O₂(g)", "mean_from_the_starting_surface": {"r²SCAN+rVV10": -1.83, "RPBE": -1.46, "rev-vdW-DF2": -1.44, "HSE06": -1.64}, "methods_on_its_sign": "they agree"}], "taking_off_an_atom": {"about": "The energy to take one atom of the surface into the gas, alone or with ligands from within 5 Å. PET-MAD-S ranked up to 12 unlike atoms that have enough within that reach, mostly with only their own and the nearest others, and DFT relaxed what the easiest of those left behind. That had no further search, so each value is an upper bound on its reaction's energy in this cell. A lone atom was taken from a modified site. Bonds and moves are net changes, since a like atom can drop into the hole. Only these products were tried.", "from_this_surface": [{"leaves_as": "SrBr₂(g)", "its_unpaired_electrons_in_r²SCAN+rVV10": 0, "energy_eV": {"r²SCAN+rVV10": 3.66, "RPBE": 2.25, "rev-vdW-DF2": 3.39, "HSE06": 2.9}, "methods_on_the_sign": "they agree", "bonds_cut": {"Sr–O": 1, "Sr–Br": 4}, "net_bonds_gained_by_the_rest": {"Sr–O": 3}, "its_ligands": "It had 2 of its 2 ligands already.", "atoms_tried": 8, "largest_move_of_the_rest_Å": 0.74}]}, "the_modified_layer": {"about": "All in r²SCAN+rVV10, as means over each group. For the surface's own atoms, two numbers are the values before and after the modification. Bonds are judged by distance. A back bond joins two of the starting surface's atoms, other than H and terminal groups, and counts as broken once it's 25% longer or another atom has gone into it. ICOHP (more negative for a stronger covalent bond, and not a bond energy) and the bond order ICOBI come from our DFT code's own, still provisional projection, and compare only between bonds of the same elements. Bader's charges are left out where their basins are in doubt. Löwdin's depend on the projection, and show only trends.", "added_atoms": [{"atoms": "2 Br, bonded to 4 Sr and 1 Ti", "height_over_those_Å": 1.42, "Bader_charge_e": -0.79, "Löwdin_charge_e": -0.65, "Br–Ti": {"length_Å": 3.129, "range_Å": [3.07, 3.18], "ICOHP_eV": -0.86, "ICOBI": 0.15}, "Br–Sr": {"length_Å": 3.177, "range_Å": [3.07, 3.37], "ICOHP_eV": -0.73, "ICOBI": 0.1}}, {"atoms": "2 Br, bonded to 2 Sr", "height_over_those_Å": 1.69, "Bader_charge_e": -0.8, "Löwdin_charge_e": -0.73, "Br–Sr": {"length_Å": 2.962, "ICOHP_eV": -1.25, "ICOBI": 0.21}}, {"atoms": "1 Br, bonded to 4 Sr, with at least one of those over 0.6 Å above it", "height_over_those_Å": 0.63, "Bader_charge_e": -0.8, "Löwdin_charge_e": -0.66, "Br–Sr": {"length_Å": 3.154, "range_Å": [3.06, 3.23], "ICOHP_eV": -0.74, "ICOBI": 0.1}}, {"atoms": "1 Br, bonded to 3 Sr", "height_over_those_Å": 1.92, "Bader_charge_e": -0.8, "Löwdin_charge_e": -0.71, "Br–Sr": {"length_Å": 3.137, "range_Å": [3.0, 3.3], "ICOHP_eV": -0.93, "ICOBI": 0.15}}], "lowest_and_highest_added_atom_over_the_starting_top_Å": [0.99, 2.88], "mean_distance_to_the_nearest_like_added_atom_Å": {"Br": 3.93}, "the_surface's_atoms": [{"atoms": "6 Sr, bonded to 2 Br of the added atoms", "rise_Å": 0.13, "Bader_charge_e": [1.61, 1.6], "change_of_Löwdin_charge_e": -0.03, "back_bonds_an_atom": {"before": 6.5, "kept": 5.7, "lost_in_the_exchange": 0.8, "new": {"O": 0.7}}, "kept_back_bonds": {"to": "O", "length_Å": [2.662, 2.662], "ICOHP_eV": [-0.61, -0.62], "ICOBI": [0.085, 0.079]}}, {"atoms": "1 Sr, bonded to 3 Br of the added atoms", "rise_Å": 0.7, "Bader_charge_e": [1.61, 1.62], "change_of_Löwdin_charge_e": -0.04, "back_bonds_an_atom": {"before": 7.0, "kept": 3.0, "broken": 2.0, "lost_in_the_exchange": 2.0, "new": {"O": 1.0}}, "kept_back_bonds": {"to": "O", "length_Å": [2.668, 2.774], "ICOHP_eV": [-0.62, -0.56], "ICOBI": [0.087, 0.074]}}, {"atoms": "1 lifted Sr, bonded to 4 Br of the added atoms", "rise_Å": 2.33, "Bader_charge_e": [1.61, 1.6], "change_of_Löwdin_charge_e": -0.05, "back_bonds_an_atom": {"before": 7.0, "kept": 1.0, "broken": 6.0}, "kept_back_bonds": {"to": "O", "length_Å": [2.756, 2.475], "ICOHP_eV": [-0.74, -1.04], "ICOBI": [0.114, 0.144]}}, {"atoms": "2 Ti, bonded to 1 Br of the added atoms", "rise_Å": -0.15, "Bader_charge_e": [2.32, 2.27], "change_of_Löwdin_charge_e": -0.02, "back_bonds_an_atom": {"before": 6.0, "kept": 5.0, "lost_in_the_exchange": 1.0}, "kept_back_bonds": {"to": "O", "length_Å": [1.957, 1.911], "ICOHP_eV": [-4.44, -5.1], "ICOBI": [0.621, 0.775]}}], "broken_back_bonds_in_the_cell": 8}, "levels_eV": {"about": "The edges are the highest filled and lowest empty levels on the mesh, from the vacuum over the top face. The whole slab's are often states of its untreated back, so the upper half's take only levels with a third or more of their weight above about the starting slab's middle, and can jump by 1 eV or more as a level crosses that share. They are a thin slab's, which may be surface states, and aren't the bulk's ionisation energy or electron affinity.", "edges": {"r²SCAN+rVV10": {"before": {"whole_slab": [-4.13, -1.73], "upper_half": [-4.13, -1.73]}, "after": {"whole_slab": [-6.98, -4.97], "upper_half": [-6.98, -4.58]}}, "HSE06": {"before": {"whole_slab": [-4.77, -1.25], "upper_half": [-4.77, -1.25]}, "after": {"whole_slab": [-7.48, -4.56], "upper_half": [-7.48, -4.15]}}}, "rise_of_the_vacuum_level_over_the_held_atoms'_potential": {"r²SCAN+rVV10": 3.28, "RPBE": 3.19, "rev-vdW-DF2": 3.09, "HSE06": 3.35}}, "other_structures": {"others_that_r²SCAN+rVV10_relaxed_to_within_0.01_to_0.2_eV_a_cell": 0, "some_with_other_sites_or_bonds (which needn't be the next lowest)": [{"r²SCAN+rVV10_energy_above_this_one_eV_a_cell": 0.27, "added_atoms": "2 Br bonded to 3 Sr; 2 Br bonded to 4 Sr; 1 Br bonded to 2 Sr; 1 Br bonded to 4 Sr and 1 Ti, with at least one of those over 0.6 Å above it. Broken bonds of the surface's own: 8."}, {"r²SCAN+rVV10_energy_above_this_one_eV_a_cell": 0.38, "added_atoms": "3 Br bonded to 2 Sr; 2 Br bonded to 4 Sr; 1 Br bonded to 4 Sr and 1 Ti. Broken bonds of the surface's own: 0."}]}, "structure": {"about": "Relaxed in r²SCAN+rVV10, in Cartesian Å, and without its 40 deepest atoms.", "cell": [[11.005, 0.0, 0.0], [0.0, 11.005, 0.0], [0.0, 0.0, 27.0]], "added": ["Br 1.38 6.09 12.71", "Br 5.01 8.32 12.66", "Br 6.65 3.88 12.45", "Br 0.03 10.92 10.96", "Br 2.85 2.84 10.94", "Br 8.42 8.21 10.83"], "others": ["Sr 4.21 5.58 11.97", "Sr 0.53 7.65 10.34", "Sr 8.13 5.31 9.86", "O 5.47 5.60 9.84", "O 2.84 8.38 9.80", "O 5.54 0.07 9.80", "O 8.32 2.72 9.77", "Sr 2.92 10.90 9.77", "Sr 10.93 2.90 9.77", "O 10.68 5.40 9.76", "Sr 5.66 2.69 9.75", "Sr 5.43 8.27 9.72", "Sr 8.17 0.11 9.71", "O 1.42 1.35 8.22", "Ti 5.39 5.49 8.01", "Ti 2.74 8.19 8.00", "O 6.91 9.61 7.99", "O 6.96 6.91 7.99", "O 9.60 9.73 7.98", "Ti 11.00 5.50 7.98", "O 4.11 1.42 7.96", "O 1.35 6.89 7.96", "O 9.73 1.41 7.95", "Ti 5.51 10.99 7.94", "O 6.84 4.11 7.92", "O 1.38 9.68 7.91", "Ti 8.28 2.77 7.91", "O 1.30 4.03 7.90", "O 4.09 4.09 7.87", "O 4.14 9.66 7.83", "O 6.92 1.36 7.83", "O 9.65 6.95 7.82", "O 4.19 6.95 7.78", "Ti 0.03 10.97 7.77", "Ti 2.72 2.76 7.76", "Ti 8.29 8.22 7.76", "O 9.57 4.16 7.75", "Sr 2.74 5.57 6.00", "Sr 0.08 8.17 5.99", "Sr 8.21 5.46 5.98", "Sr 5.56 2.77 5.97", "O 0.05 0.05 5.96", "Sr 5.45 8.23 5.96", "O 2.67 2.67 5.96", "Sr 2.83 10.91 5.96", "Sr 8.19 0.05 5.95", "O 8.24 8.31 5.94", "Sr 10.94 2.84 5.94", "O 5.53 5.51 5.92", "O 5.52 0.01 5.91", "O 2.70 8.26 5.90", "O 0.04 5.52 5.90", "O 8.25 2.71 5.89"]}, "run_times": ["r²SCAN+rVV10 relaxation of the starting surface in our DFT code, with other functionals' single points (96 atoms): 449 s on 16 vCPUs (AMD EPYC).", "r²SCAN+rVV10 relaxations of a gas in our DFT code, with other functionals' single points, 5 runs (2 to 3 atoms): 143 to 800 s each on 8 vCPUs (AMD EPYC, AMD EPYC 9755).", "relaxations with the treatment undone, on the learned potential PET-MAD-S (1.6): 138 s on 16 vCPUs (AMD EPYC).", "HSE06 single points in our DFT code, from r²SCAN+rVV10's states (96 atoms): 1,074 s on 32 vCPUs (Intel Xeon).", "basin hopping on the learned potentials PET-MAD-XS and PET-MAD-S (1.6), 2 runs (99 atoms): 1,165 to 1,303 s each on 16 vCPUs (AMD EPYC).", "random changes to structures, with no calculation, 2 runs: 8 s each on 4 vCPUs (AMD EPYC).", "relaxations with a learned potential, and not DFT, 4 runs (99 atoms): 1 to 22 s each on one shared H100.", "r²SCAN+rVV10 relaxations of a coverage's candidates in our DFT code, with other functionals' single points (99 atoms): 2,464 s on 16 vCPUs (AMD EPYC).", "r²SCAN+rVV10 relaxations of the surfaces that products leave behind, in our DFT code, with other functionals' single points (96 atoms): 718 s on 16 vCPUs (AMD EPYC).", "HSE06 single points in our DFT code, from r²SCAN+rVV10's states (99 atoms): 91 s on one H100."]}